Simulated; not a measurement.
{"formula": "YScTe2", "space_group": "R3m", "property": "relaxed structure and formation energy", "method": {"name": "r²SCAN+rVV10", "program": "dft", "known_error": "On compounds with a large volume per atom in our tests, it missed measured formation enthalpies by 0.06 eV per atom and volumes by 1.7% on average. Its competing phases and elements may have used any of our builds. Put on one zero, their energies agreed within 0.13 meV per atom in nine of ten, but about one magnetic run in fifty ended in another state."}, "notes": ["A learned potential took the relaxation's first steps, and DFT finished it. No distortion of lower symmetry was looked for, except any that an order of spins or orbitals brings, so the crystal may be unstable against one.", "The values with spin–orbit coupling rest on a further run, with no atom moved and the spins started along c. All the others leave it out.", "The hull is built from a list of measured and predicted phases of these elements, in the same method. Most of those were relaxed by a learned potential and then loosely by DFT, which in a few left the potential's cell as it was.", "In our tests the cohesive energies of 22 transition metals missed by 0.4 eV per atom on average, and a compound carries its elements' errors in proportion.", "The states at the Fermi level are averaged over about 0.1 eV.", "A label such as Te1 counts that element's sites, in the structure's order.", "The formation energy is relative to hcp Y (ferromagnetic in r²SCAN+rVV10, unlike the real metal; the moments lower that metal by about 40 meV per Y atom), hcp Sc (ferromagnetic in r²SCAN+rVV10, unlike the real metal; the moments lower that metal by about 40 meV per Sc atom) and trigonal Te."], "caution": "Some of these results are doubtful; see the notes after them.", "structure": {"cell": {"a": 4.118, "c": 22.107}, "sites": [["Y", "3a", 0, 0, 0], ["Sc", "3a", 0, 0, 0.1732], ["Te", "3a", 0, 0, 0.5798], ["Te", "3a", 0, 0, 0.7585]], "relaxed_in": "r²SCAN+rVV10", "before_relaxation": {"source": "a calculated one from the Alexandria database", "space_group": "R3m", "cell": {"a": 4.134, "c": 22.265}, "sites": [["Y", "3a", 0, 0, 0], ["Sc", "3a", 0, 0, 0.1728], ["Te", "3a", 0, 0, 0.5799], ["Te", "3a", 0, 0, 0.7582]]}}, "values": {"formation_energy_eV_per_atom": -1.445, "energy_above_hull_meV_per_atom": 26, "cohesive_energy_eV_per_atom": 4.84, "band_gap_eV": 0.0, "states_at_fermi_level_per_eV_per_atom": 0.38, "unenhanced_sommerfeld_coefficient_mJ_per_K2_per_mol_of_atoms": 0.9, "density_g_per_cm3": 5.97, "volume_Å3_per_atom": 27.06, "magnetic_order": "antiferromagnetic", "kind_of_order_is_decided_in_this_method": false, "net_moment_μB_per_formula_unit": 0.0, "formation_energy_with_spin_orbit_eV_per_atom": -1.436, "band_gap_with_spin_orbit_eV": 0.0, "states_at_fermi_level_with_spin_orbit_per_eV_per_atom": 0.38, "dimensions_of_bonding": 3, "is_polar": true, "nearest_neighbours_Å": {"Sc–Te": 2.88, "Y–Te": 3.06}, "neighbours": {"Y": "6 Te (3 at 3.06 and 3 at 3.13 Å) [YTe₆ trigonal prism]", "Sc": "6 Te (3 at 2.88 and 3 at 2.98 Å) [ScTe₆ octahedron]", "Te1": "3 Sc at 2.88 Å and 3 Y at 3.06 Å", "Te2": "3 Sc at 2.98 Å and 3 Y at 3.13 Å"}, "shortest_distances_of_other_pairs_Å": {"Y–Sc": 3.83}, "lowest_mixture_of_other_formulas": [{"formula": "ScTe", "space_group": "P6_3/mmc", "share_of_atoms": 0.5, "formation_energy_eV_per_atom": -1.363, "structure_is_from": "the Materials Project"}, {"formula": "YTe", "space_group": "P6_3/mmc", "share_of_atoms": 0.5, "formation_energy_eV_per_atom": -1.578, "structure_is_by_analogy": true}], "energy_above_that_mixture_meV_per_atom": 26}, "notes_on_the_results": {"notes": ["Through its 6 Te, Y shares a face with 1 Sc, edges with 6 Y and 3 Sc, and corners with 9 Sc. Through its 6 Te, Sc shares a face with 1 Y, edges with 3 Y and 6 Sc, and corners with 9 Y.", "Another structure of this formula, one from OQMD in space group P-3m1, lies 12 meV per atom below the crystal. That structure has a formation energy of −1.457 eV per atom and 27.3 Å³ per atom, and is listed with 4 atoms in its primitive cell. On its own mesh of k-points, that structure's gap is zero in r²SCAN+rVV10.", "The YTe in the mixture lies 35 meV per atom below a measured form, which is in space group Fm-3m (COD 9008769).", "The magnetic order is undecided, since the lowest states are too close to rank with confidence. Only some starts reach its moments, and DFT often gives such a metal moments that the real one lacks, so this one's may not be real."]}, "run_times": {"relaxation_and_ground_state": ["The learned potential PET-MAD, first guess at the structure, which DFT may not use (4 atoms): 17 s on 4 vCPUs (AMD EPYC).", "r²SCAN+rVV10 single point, 7 runs: from 7 s (4 atoms, 392 k-points, light settings) to 26 s (4 atoms, 338 k-points, spin-polarised, light settings) on 4 vCPUs (AMD EPYC), summing to 97 s.", "r²SCAN+rVV10 single point, 3 runs (8 atoms, spin-polarised): from 14 s (196 k-points, light settings) to 29 s (1,024 k-points) on 16 vCPUs (AMD EPYC), summing to 67 s.", "r²SCAN+rVV10 relaxation, 3 runs (4 atoms): from 15 s (392 k-points, spin-polarised, 5 steps) to 18 s (2,048 k-points, 4 steps) on 16 vCPUs (AMD EPYC), summing to 51 s.", "r²SCAN+rVV10 single point with band energies (8 atoms, 1,024 k-points, bands at 111 k-points, spin-polarised): 35 s on 16 vCPUs (AMD EPYC).", "r²SCAN+rVV10 single point with density of states (8 atoms, 98 k-points, 784-point k-mesh for the density of states, spin-polarised): 13 s on 16 vCPUs (AMD EPYC).", "r²SCAN+rVV10+SOC single point with density of states (8 atoms, 98 k-points, 784-point k-mesh for the density of states): 30 s on 16 vCPUs (AMD EPYC).", "Together these used 60 vCPU-minutes."]}}